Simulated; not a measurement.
{"formula": "Ag2BiO3", "space_group": "Pnn2", "property": "Seebeck coefficient against doping and temperature", "of": {"carriers": "holes"}, "method": {"name": "Boltzmann equation at a constant relaxation time, on HSE06's bands with spin–orbit coupling, as our own script fitted them to its levels and r²SCAN's", "program": "The DFT code and BoltzTraP2 26.3.1", "known_error": "In our tests on 16 doped crystals with gaps under 1 eV in r²SCAN, it missed 66 measured coefficients by 20 μV/K in the median, and nine in ten by under 70. Our checks add no k-points between the lines that a note describes, so a value can occasionally be off by several times what they show, above all where many bands cross near an edge, as in a supercell."}, "notes": ["Each mass is that of one parabolic band with as many holes and the same conductivity or Seebeck coefficient.", "The values without an axis are for grains of all orientations side by side.", "While one sign of carrier conducts, the coefficient depends on how the relaxation time changes with energy, and not on its length. The second set of values has scattering in proportion to the density of states, which in doped crystals missed measurements by more, nearly always falling short, and sometimes had the wrong sign.", "The highest power factor is sought among the dopings of 10¹⁷ to 10²¹ per cm³ that give the coefficient the carriers' own sign, and leave the Fermi level within 0.5 eV of the gap.", "Doping only moves the Fermi level in the static crystal's bands, which is crude at 10²¹ per cm³. Phonon drag and polarons are left out, and whether the crystal can be so doped or so heated isn't calculated.", "The remaining notes are on the crystal's structure and ground state.", "r²SCAN puts Cu's and Ag's filled d levels too high, so such a compound's gap is typically 0.8 to 1.5 eV too narrow, and can close."], "structure": {"cell": {"a": 6.041, "b": 6.302, "c": 9.595}, "sites": [["Ag", "4c", 0.0278, 0.2532, 0], ["Ag", "4c", 0.2467, 0.0011, 0.2569], ["Bi", "2a", 0, 0, 0.6459], ["Bi", "2b", 0, 0.5, 0.3554], ["O", "4c", 0.1085, 0.7139, 0.5075], ["O", "4c", 0.1738, 0.6844, 0.1968], ["O", "4c", 0.1969, 0.8214, 0.8186]], "relaxed_in": "r²SCAN", "starting_structure": "a measured one from the Crystallography Open Database"}, "values": {"net_doping_per_cm3": [1e+18, 1e+19, 1e+20, 1e+21], "seebeck_coefficient_microvolt_per_K": {"300 K": [507, 311, 136, 44], "600 K": [604, 407, 218, 85], "900 K": [668, 471, 278, 122]}, "seebeck_coefficient_with_scattering_by_density_of_states_microvolt_per_K": {"300 K": [458, 263, 93, -23], "600 K": [543, 346, 156, 5], "900 K": [595, 397, 203, 36]}, "seebeck_coefficient_by_axis_microvolt_per_K": {"a": {"300 K": [508, 312, 135, 31], "600 K": [602, 404, 214, 73], "900 K": [666, 469, 276, 126]}, "b": {"300 K": [507, 311, 135, 63], "600 K": [610, 412, 225, 107], "900 K": [683, 486, 294, 140]}, "c": {"300 K": [508, 312, 136, 20], "600 K": [597, 400, 208, 49], "900 K": [646, 449, 254, 79]}}, "conductivity_over_relaxation_time_1e18_per_ohm_m_s": {"300 K": [0.025, 0.25, 2.4, 17], "600 K": [0.022, 0.22, 2.1, 15], "900 K": [0.019, 0.19, 1.8, 14]}, "conductivity_over_relaxation_time_by_axis_1e18_per_ohm_m_s": {"a": {"300 K": [0.016, 0.16, 1.5, 10], "600 K": [0.014, 0.14, 1.3, 8.8], "900 K": [0.011, 0.11, 1.1, 8.0]}, "b": {"300 K": [0.036, 0.35, 3.4, 25], "600 K": [0.032, 0.32, 3.1, 25], "900 K": [0.028, 0.28, 2.7, 23]}, "c": {"300 K": [0.024, 0.24, 2.3, 14], "600 K": [0.021, 0.21, 2.0, 12], "900 K": [0.017, 0.17, 1.6, 10]}}, "undoped_seebeck_coefficient_microvolt_per_K": {"900 K": 438}, "undoped_seebeck_coefficient_with_scattering_by_density_of_states_microvolt_per_K": {"900 K": 760}, "undoped_seebeck_coefficient_by_axis_microvolt_per_K": {"a": {"900 K": 318}, "b": {"900 K": 495}, "c": {"900 K": 432}}, "undoped_conductivity_over_relaxation_time_1e18_per_ohm_m_s": {"900 K": 0.00072}, "undoped_conductivity_over_relaxation_time_by_axis_1e18_per_ohm_m_s": {"a": {"900 K": 0.00047}, "b": {"900 K": 0.001}, "c": {"900 K": 0.00064}}, "undoped_carriers_of_each_sign_per_cm3": {"900 K": 2.8e+16}, "fermi_level_below_the_valence_band_top_eV": {"300 K": [-0.09, -0.03, 0.06, 0.26], "600 K": [-0.24, -0.11, 0.02, 0.23], "900 K": [-0.41, -0.23, -0.05, 0.2]}, "conductivity_mass_in_electron_masses": {"300 K": [1.1, 1.1, 1.2, 1.7], "600 K": [1.3, 1.3, 1.3, 1.8], "900 K": [1.5, 1.5, 1.6, 2.1]}, "seebeck_mass_in_electron_masses": {"300 K": [1.1, 1.1, 1.1, 1.5], "600 K": [1.2, 1.2, 1.2, 1.5], "900 K": [1.3, 1.3, 1.3, 1.5]}, "highest_power_factor_over_relaxation_time_1e10_W_per_m_K2_s": {"300 K": 4.4, "600 K": 12, "900 K": 21}, "doping_at_that_power_factor_per_cm3": {"300 K": 1e+20, "600 K": 3e+20, "900 K": 7e+20}, "seebeck_coefficient_at_that_power_factor_microvolt_per_K": {"300 K": 131, "600 K": 136, "900 K": 141}, "gap_of_these_bands_eV": 1.5}, "ground_state": {"method": "r²SCAN", "program": "dft", "energy_above_hull_meV_per_atom": 0, "magnetic_order": "none"}, "notes_on_the_results": {"notes": ["The bands are r²SCAN's, corrected by a fit to HSE06's own levels at 50 k-points. Near the edges the fit misses a point that is left out of it by about 9 meV, on average.", "The bands have a gap of 1.50 eV, against a gap of 0.92 eV in r²SCAN with spin–orbit coupling.", "Within 0.3 eV of their top, the valence bands have maxima at the zone-boundary point k = (0.5, 0.5, 0.5) (one valley), at a point near k = (0.1, 0.3, 0) (4 valleys, in one spin–orbit branch, 0.27 eV lower), at the zone-boundary point k = (0.5, 0.5, 0) (one valley, in one spin–orbit branch, 0.28 eV lower) and at a point near k = (0.12, 0.3, 0) (4 valleys, in one spin–orbit branch, 0.28 eV lower). Here k is in the reciprocal axes of the conventional cell. Valleys with a barrier of under 15 meV between them count as one. Where the coupling parts the spins, a valley that is named for a point may lie beside it. Where two bands cross, the interpolation can make the crossing look like a valley.", "The sums count the calculated bands' states within 1.2 eV of the band edges, with BoltzTraP2's limit on the Fermi function's argument (fd._FD_XMAX) set to 60. For the second set, our script finds the mean squared velocity at each energy in bins of 0.005 meV, on up to eight randomly shifted k-meshes.", "BoltzTraP2 interpolated the bands from 567 k-points that symmetry leaves distinct, and misses further points near the edges by about 1 meV. The crystal's lattice planes lie up to 9.6 Å apart, so each k-point near a band edge was put on a line of 16 across the zone, at right angles to those planes. As a check, the sums were repeated with lines of half as many, and with a Fourier series that is smoother from one line to the next, each time with other random shifts. That changes the given tables of Seebeck coefficients and conductivities by 2% or less, with a coefficient's size taken as at least 86 μV/K and at most 500.", "The undoped values hang on the gap, and the coefficient above all on the assumption that electrons and holes have the same relaxation time. At 900 K they hold only for a perfect crystal, since a real one's defects can outnumber so few carriers. At 300 and 600 K so few carriers cross the gap that they aren't given."]}, "run_times": {"this_property": ["r²SCAN+SOC single point with band energies, 8 runs (24 atoms, 24 k-points): from 28 s (bands at 6 k-points) to 2.0 min (bands at 44 k-points) on 16 vCPUs (Intel Xeon), summing to 10 min.", "Gaussian-process model of a hybrid's correction to the bands, 4 runs: 1 to 2 s each on 4 vCPUs (AMD EPYC), summing to 7 s.", "HSE06+SOC single point with band energies, 7 runs (24 atoms, 18 k-points, bands at 6 k-points, light settings): 9.2 to 18 min each on 16 vCPUs (Intel Xeon), summing to 92 min.", "r²SCAN+SOC single point with band energies, 8 runs (24 atoms, 24 k-points): from 2.0 min to 5.2 min (both of those: bands at 53 k-points) on 16 vCPUs (Intel Xeon), summing to 33 min.", "BoltzTraP2, band interpolation and Boltzmann transport, 3 runs (24 atoms, 16 bands): from 27 s to 33 s (both of those: 567 irreducible k-points) on 4 vCPUs (AMD EPYC), summing to 90 s.", "BoltzTraP2, band interpolation and search for valleys (24 atoms, 16 bands, 147 irreducible k-points): 5 s on 4 vCPUs (AMD EPYC).", "Together these used 36 vCPU-hours."]}}